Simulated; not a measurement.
{"property": "binding of a point defect to a dislocation", "host": "Si", "host_structure": "diamond-cubic", "dislocation": "perfect 60° dislocation", "burgers_vector": "1/2⟨110⟩, 3.85 Å long", "line": "⟨110⟩", "glide_plane": "{111}", "form": "glide set, with a 5/7 ring and its core atoms paired along the line (rings as seen along the line)", "defect": "Co in place of Si", "series": ["Substitutes for Si, and its vacancy, at the perfect 60° dislocation (glide set) in Si, by defect", "Co in place of Si at the dislocations of Si, by dislocation", "Substitutional Co at the perfect 60° dislocation (glide set) in diamond-cubic elements, by host"], "definition": "The defect's energy in the perfect crystal less that at its best place found at the core, each over the same cell without it, so that a positive value means attraction. The defect is defined by the atoms added and removed, and may take any shape. The main value has the Fermi level at the middle of each method's own gap, and on each side the charge that HSE06 makes stable there, among those found. The cores' own bands keep their filling.", "cell": "A periodic cell of 576 atoms, 15.4 Å long along the line, has two straight dislocations of opposite sign. Each lies 18 Å from the nearest other, and the cell was strained to cancel its mean stress, except along the line. They were begun undissociated, and the cell is too small for widely split partials. One dislocation takes the defect.", "method": "Plane-wave PAW DFT in our DFT code, at 0 K, with no vibrations or spin–orbit coupling. Every run has a cutoff of 330 eV (the middle of its fade, and below the program's default for many elements) and Gaussian smearing of 0.01 eV. r²SCAN relaxed the structures, at its own lattice. The values in HSE06 and a dielectric-dependent r²SCAN hybrid (8.5% exact exchange, which is 1/ε∞ in r²SCAN) are single points on those. Each supercell's energy follows our DFT code's search for lower electronic states, magnetic ones included. The reference is a perfect supercell of 576 atoms with the same length along the line. Forces are under 0.02 eV/Å, at the k-point (¼, ¼, ¼). Charged cells have Kumagai and Oba's correction, with r²SCAN's static permittivity (a mean of 11.7), and the two cells are aligned by the potential at the atoms farthest from the cores. A charge counts only where our own test finds its carriers bound to the defect, and not spread through the cell or along a core. A carrier that only a hybrid's own relaxation would trap is missed.", "search": "At the core the learned potential PET-OMat made 79 relaxations, from unlike sites and from random leaps. At each charge of the main search another learned potential relaxed 59 starts. DFT relaxed 7 structures: the lowest of those and some sites picked for their strain or bonding. The perfect crystal was searched likewise, with 10 in DFT.", "known_errors": "This kind of calculation missed its small check against measurements. In Si, r²SCAN binds neutral O 44% and neutral B 90% more strongly than measured, and neutral Au 53% more weakly, though measurements average over sites. A weaker check of sites, mostly against images of nitride alloys, passed with 9 of 10: in eight cases in GaN, AlN and diamond (four from one experiment) r²SCAN puts the solute on the observed side of the core, as its size alone would, and in GaN it picks the dislocation that gathers more Al, but not the one that gathers more Mg. Binding energies in other hosts, and the charge levels, are unchecked. In 15 repeats, a cell with 1.8 times the atoms changed r²SCAN's binding by 0.025 eV (3%) on average, and by up to 0.08 eV (20%) for a charged dopant in GaAs. In 5, a longer line changed it by 0.016 eV (1%) on average. In 29 random cases, two searches from different seeds, one twice as wide and neither with exchanges of atoms, gave main values within 0.05 eV in 25. For a vacancy and an interstitial in SiC they differed by 0.6 and 0.7 eV (19 and 66%). In 6 cases the energy at some charge differed by over 0.1 eV, so the other charges and the levels are less sure. On 67 bindings in 14 semiconductors, r²SCAN in VASP differed by 0.024 eV (2%) on average, and at most by 0.18 eV (43%), for Cu in InP. That leaves out five in which VASP ended in another spin state, and those in which it gave no value. In 58 tests of r²SCAN, PBEsol and RPBE on small cells, these settings gave forces within 0.5% of those at 600 eV with the default cores.", "doubts": ["Some of these results are doubtful; see the notes after them."], "charge": {"at_the_core": 0, "in_the_perfect_crystal": -1}, "binding_energy_eV": {"r²SCAN": 1.59, "HSE06": 1.84, "dielectric-dependent r²SCAN hybrid": 1.7}, "agreement": "All find attraction. They span 0.25 eV, or 15% of their mean size.", "by_charge": {"+1": {"r²SCAN at the core": "not calculated", "r²SCAN in the perfect crystal": "4 Si at 2.25 Å, 0.0 μB"}, "0": {"r²SCAN at the core": "5 Si at 2.20–2.74 Å, 1.0 μB", "r²SCAN in the perfect crystal": "4 Si at 2.24–2.25 Å, 1.0 μB", "binding_eV": {"r²SCAN": 1.48, "HSE06": 1.91}}, "−1": {"r²SCAN at the core": "not calculated", "r²SCAN in the perfect crystal": "4 Si at 2.25–2.26 Å, 2.0 μB"}, "−2": {"r²SCAN at the core": "not calculated", "r²SCAN in the perfect crystal": "4 Si at 2.25 Å, 3.0 μB, and metastable, as freeing carriers to a band gains 0.07 eV"}}, "charge_levels": {"about": "Transitions between the charges that count, in eV above the perfect crystal's valence edge, so with no shallow, hydrogen-like ones. HSE06 has only the charges that r²SCAN makes stable in or near its gap, at the core or in the crystal. The core's are given only within the window in which the clean core stays neutral, as judged by the clean array's bands and by opening a bond to trap two carriers.", "r²SCAN": {"crystal's_gap": 0.77, "in_the_perfect_crystal": {"+1/0": 0.19, "0/−1": 0.49}, "window": [0.21, 0.34], "at_the_core": "none found", "binding_eV_with_the_Fermi_level_at_the_window's_ends": [1.48, 1.48]}, "HSE06": {"crystal's_gap": 1.15, "in_the_perfect_crystal": {"+1/0": 0.19, "0/−1": 0.5, "−1/−2": 0.93}, "window": [0.23, 0.73], "at_the_core": "none found", "binding_eV_with_the_Fermi_level_at_the_window's_ends": [1.91, 1.69]}}, "by_place": {"about": "r²SCAN's binding at each unlike place that it relaxed, with the charge 0 there and in the perfect crystal. It leaves out 1 where the defect didn't hold that charge or the other dislocation changed, which may be lower.", "columns": ["x from the core's middle (Å)", "y", "the clean site's volume (% over the crystal's)", "nearest atoms", "binding (eV)"], "rows": [[-0.7, 2.4, -0.3, "5 Si at 2.20–2.74 Å", 1.48], [-1.4, 2.2, -0.3, "4 Si at 2.24–2.38 Å", 1.34], [-1.6, 3.2, -9.1, "6 Si at 2.14–2.66 Å", 1.18], [-0.9, 1.0, 2.6, "6 Si at 2.24–2.70 Å", 1.1], [-9.8, 8.6, 0.2, "4 Si at 2.24–2.25 Å", 0.09, "between the dislocations"]]}, "structures_in_r²SCAN": {"about": "Of the main states. Atoms are given in Å from the guest, with z along the line, and at the core y normal to {111}. The crystal's nearest neighbours are 2.36 Å apart. A Löwdin charge depends on its basis, and suits only a comparison of the two places.", "clean_core": {"period_ang": 7.7, "in_7.70_ang_of_line": {"rings_of_3_4_5_or_7_atoms": {"5": 5, "7": 6}, "atoms_without_their_four_usual_neighbours": {}}, "shortest_and_longest_bonds_ang": {"Si–Si": [2.28, 2.54]}, "least_and_greatest_bond_angle_deg": [91, 138]}, "at_the_core": {"ang_from_the_core's_middle": 2.5, "side": "the extra half-plane's (compressed)", "clean_site's_Voronoi_volume_percent_over_the_crystal's": -0.3, "clean_site's_neighbours": {"Si": 4}, "electron's_potential_energy_at_the_clean_site_over_the_far_atoms'_eV": 0.26, "nearest_atoms": "5 Si at 2.20–2.74 Å", "ang_off_its_site": 0.35, "host_atoms_that_moved_over_0.3_bonds": 0, "Lowdin_charge_e": 0.53, "moment_added_to_the_cell_muB": 1.0, "guest's_Hirshfeld_moment_muB": 1.05, "atoms": ["Co 0.00 0.00 0.00", "Si 1.66 1.12 -0.92", "Si -1.25 0.86 1.65", "Si 0.03 -1.83 1.32", "Si -0.97 1.03 -1.85", "Si 2.49 0.22 1.13", "Si 2.28 -2.09 0.85", "Si -1.73 -3.03 0.38", "Si -3.15 0.11 -1.84", "Si -0.39 0.35 3.74", "Si 1.74 1.07 3.22", "Si -1.41 3.20 1.62", "Si -3.37 0.01 1.93", "Si 1.83 3.38 -0.57", "Si 2.83 0.19 -2.73", "Si -2.82 -2.23 -1.64", "Si -0.30 0.46 -4.02", "Si 0.07 -1.90 3.70", "Si -1.38 3.31 -2.15"]}, "in_the_perfect_crystal": {"nearest_atoms": "4 Si at 2.25–2.26 Å", "ang_off_its_site": 0.01, "host_atoms_that_moved_over_0.3_bonds": 0, "Lowdin_charge_e": 0.56, "moment_added_to_the_cell_muB": 2.0, "guest's_Hirshfeld_moment_muB": 1.35, "charge_correction_eV": 0.06, "atoms": ["Co 0.00 0.00 0.00", "Si -0.05 2.25 -0.10", "Si 1.13 -0.68 -1.83", "Si -2.14 -0.69 0.07", "Si 1.05 -0.82 1.82", "Si 1.12 -3.06 -1.90", "Si -2.20 -3.07 0.02", "Si -1.10 3.10 1.86", "Si 2.17 3.11 -0.03", "Si 3.29 -0.02 1.90", "Si 0.01 -0.02 3.79", "Si -3.31 0.02 -1.88", "Si 0.02 0.02 -3.81", "Si 1.12 -3.15 1.95", "Si -3.37 0.01 1.94", "Si 3.36 0.01 -1.95", "Si -1.12 3.18 -1.96"]}}, "notes_on_the_results": {"doubts": ["In r²SCAN the clean cell would itself take up charge at that Fermi level, so the neutral line isn't the true reference there."]}, "run_times": ["r²SCAN relaxation of the host alone in the dipole's cell, with a search for lower electronic states, in our DFT code (576 atoms): 521 s on 32 vCPUs (Intel Xeon).", "a search of a defect's sites and shapes, with the learned potential PET-OMat, 2 runs (576 atoms): 244 to 299 s each on 16 vCPUs (AMD EPYC).", "r²SCAN relaxation of the defect in the dipole's cell, with a search for lower electronic states, in our DFT code, 7 runs (576 atoms): 51 to 73 s each on one H100.", "relaxations with a learned potential, and not DFT, 5 runs (576 atoms): 4 to 16 s each on one shared H100.", "HSE06 single point of the defect in the dipole's cell, with a search for lower electronic states, in our DFT code (576 atoms): 146 s on one H100.", "HSE06 single point of the host alone in the dipole's cell, with a search for lower electronic states, in our DFT code (576 atoms): 46 s on one H200.", "r²SCAN relaxation of carriers that the clean core traps, in the dipole's cell, with a search for lower electronic states, in our DFT code, 2 runs (576 atoms): 480 to 506 s each on 32 vCPUs (AMD EPYC).", "dielectric-dependent r²SCAN hybrid single point of the defect in the dipole's cell, with a search for lower electronic states, in our DFT code (576 atoms): 152 s on one H100.", "dielectric-dependent r²SCAN hybrid single point of the host alone in the dipole's cell, with a search for lower electronic states, in our DFT code (576 atoms): 60 s on one H200.", "r²SCAN relaxation of the host alone in the perfect supercell, with a search for lower electronic states, in our DFT code (576 atoms): 321 s on 32 vCPUs (AMD EPYC).", "r²SCAN relaxation of the defect in the perfect supercell, with a search for lower electronic states, in our DFT code, 4 runs (576 atoms): 687 to 1,013 s each on 32 vCPUs (AMD EPYC).", "r²SCAN relaxation of the defect in the perfect supercell, with a search for lower electronic states, in our DFT code, 6 runs (576 atoms): 49 to 105 s each on one H100.", "HSE06 single point of the defect in the perfect supercell, with a search for lower electronic states, in our DFT code, 4 runs (576 atoms): 67 to 84 s each on one H200.", "HSE06 single point of the host alone in the perfect supercell, with a search for lower electronic states, in our DFT code (576 atoms): 47 s on one H100.", "dielectric-dependent r²SCAN hybrid single point of the defect in the perfect supercell, with a search for lower electronic states, in our DFT code (576 atoms): 79 s on one H200.", "dielectric-dependent r²SCAN hybrid single point of the host alone in the perfect supercell, with a search for lower electronic states, in our DFT code (576 atoms): 56 s on one H200."]}